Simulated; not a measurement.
{"formula": "LaGaOSe2", "space_group": "Pca2_1", "property": "second-order optical susceptibility", "method": {"name": "r²SCAN perturbation theory to third order, for the electrons at low frequency with the ions held", "program": "The DFT code, with our own scripts for the figures over directions", "known_error": "In our tests on 17 crystals with gaps over 1.5 eV in r²SCAN, a main entry was typically 15% from the one measured with infrared light and at worst 3 times it, in NaNO₂, and small entries were far rougher."}, "notes": ["The response has local fields but no excitons, and keeps r²SCAN's own gap, which is about 2.1 eV on its k-mesh, though a mesh can miss the band edges.", "d is half of χ⁽²⁾, in Voigt's notation with x, y and z along a, b and c. Symmetry, and Kleinman's at low frequency, gives the entries that aren't listed, and all change sign in the inverted crystal.", "A powder's d is Kurtz and Perry's root mean square over orientations, which ignores phase matching. The largest d is a size, without its sign.", "The remaining notes are on the crystal's structure and ground state.", "The gap in r²SCAN is typically 20 to 30% too narrow, by our tests."], "values": {"powder_d_pm_per_V": 7.21, "largest_d_with_pump_and_harmonic_polarised_alike_pm_per_V": 16.9, "light_polarised_for_that_d": "along c", "d_pm_per_V": {"d33": -16.9, "d32": 4.83, "d31": 4.01}, "refractive_indices_for_light_polarised": {"along a": 2.462, "along b": 2.551, "along c": 2.517}, "miller_ratio_pm_per_V": 0.048}, "structure": {"cell": {"a": 6, "b": 12.294, "c": 5.978}, "sites": [["La", "4a", 0.0025, 0.0953, 0], ["Ga", "4a", 0.0787, 0.3985, 0.4099], ["O", "4a", 0.2507, 0.9986, 0.7469], ["Se", "4a", 0.0068, 0.7795, 1.0021], ["Se", "4a", 0.0279, 0.4155, 1.0062]], "relaxed_in": "r²SCAN", "starting_structure": "a calculated one from the Materials Project"}, "ground_state": {"method": "r²SCAN", "program": "dft", "energy_above_hull_meV_per_atom": 0, "magnetic_order": "none"}, "notes_on_the_results": {"notes": ["Miller's ratio is the powder's d over the cube of the mean linear susceptibility. The run bounds its own numerical error at 0.01 pm/V in an entry of d."]}, "run_times": {"this_property": ["r²SCAN DFPT Raman tensors and χ⁽²⁾ with their ground state (20 atoms, 32 k-points, further k-points of its own for the field's response): 7.9 min on 16 vCPUs (Intel Xeon)."]}}